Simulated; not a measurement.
{"reaction": "VF4 → VF3 + F", "what": "Loss of F from vanadium tetrafluoride as a radical, in the gas", "about": "Each species is calculated as one uncharged molecule in vacuum, in its lowest form found, whatever its form in a real solid, liquid or vapour. Molecules are chosen to fill series, and some have never been made.", "series": ["Loss of F from MF4 as a radical, in the gas", "Loss of X from VX4 as a radical, in the gas", "Loss of F from VFₙ as a radical, in the gas"], "method": {"program": "The DFT code, in Gaussian basis sets, with all electrons and scalar relativity (X2C).", "structures": "Shapes, conformers and spins were searched with the learned potential OrbMol-v2. The lowest few of each spin were then relaxed in PBE0-D3(BJ), which also gave the harmonic vibrations. That used x2c-TZVPPall on C and H, and the energies' basis on other atoms.", "energies": "Single points on those structures, each with a search for lower electronic states, in x2c-TZVPPall (quadruple zeta from K on) with added diffuse functions, and with no counterpoise correction. Open shells are unrestricted, and so is a singlet where that lowers it. Each species has the spin that is lowest in ωB97M-V, which is the main method. ωB97M(2) is a double hybrid. Its second-order term can fail badly for a partly filled d shell, above all in the first row.", "CCSD(T)": "On restricted Hartree–Fock orbitals, in x2c-TZVPPall, plus MP2's change on going to x2c-QZVPPall with added diffuse functions. Hf to Hg instead have cc-pwCVTZ-PP and cc-pwCVQZ-PP, with core potentials. The valence is correlated, with any shells just under it, and the rest is frozen. It isn't extrapolated to a complete basis. Where CCSD(T)'s reference wasn't Hartree–Fock's lowest determinant, both runs of MP2 kept that reference, by maximum overlap. ", "thermal_terms": "An ideal gas at 1 bar, of rigid rotors with PBE0-D3(BJ)'s unscaled harmonic vibrations. The entropy of modes under about 100 cm⁻¹ is damped by Grimme's formula. Only one conformer counts, so entropies and free energies of floppy molecules are rough. All the methods share these terms, and the spin–orbit shift.", "charges_and_bond_orders": "Intrinsic charges and spin populations come from the DFT code's own form of intrinsic atomic orbitals, and bond orders are Wiberg–Mayer indices in similar orbitals.", "spin_orbit_coupling": "Only degenerate radicals' first-order lowering is counted, from their PBE0 orbitals, or for a free atom from the DFT code's built-in PBE atom."}, "check_against_measurements": "On 30 measured transition metals' bond enthalpies (nearly all to F, Cl or methyl, and none of them to Zr or Hf), ωB97M-V is off by a mean of 18 kJ/mol (4.8%), and passes the marks that were set beforehand. Its changes between like molecules are 23% off, and 47 of the 49 clear ones have the right sign. The other methods' mean errors are PBE0-D3(BJ) 3.7%, r²SCAN-D4 6.2%, ωB97M(2) 5.3%, CCSD(T) 3.8% on 25. CCSD(T)'s leaves out 1 case with a free Cu atom or opposed spins, withheld by a rule made after this check showed that such values can be far off.", "check_of_the_search": "Of 139 random reactions that were searched again, with 2.5 times the effort and other random starts, 0 of 263 species and 2 of 32 saddles came out over 4 kJ/mol lower. The largest fall in a barrier was 41 kJ/mol (13%). The reaction enthalpies moved by a mean of 0.1 kJ/mol (0.04%). That leaves out 1 whose repeat hadn't ended.", "doubts": ["Some of these results are doubtful; see the notes after them."], "products_less_reactants": {"enthalpy_at_298_K_kJ_per_mol": {"ωB97M-V": 438.8, "PBE0-D3(BJ)": 440.9, "r²SCAN-D4": 489.7, "ωB97M(2)": 455.1, "CCSD(T)": 444.1}, "agreement": "The 5 values agree on its sign. They span 51 kJ/mol, or 12% of ωB97M-V's.", "its_parts_kJ_per_mol": {"ωB97M-V electronic energy": 445.5, "spin–orbit shift": -2.7, "PBE0-D3(BJ) zero-point energy": -8.2, "heating to 298 K": 4.2}, "PBE0-D3(BJ)_entropy_at_298_K_J_per_mol_K": 139, "ωB97M-V_Gibbs_energy_at_1_bar_kJ_per_mol": {"298 K": 397, "500 K": 368, "700 K": 339}, "D3(BJ)_dispersion's_part_of_PBE0's_value_kJ_per_mol": 1.9}, "the_broken_bond_in_PBE0-D3(BJ)": {"ligand": "F", "distances_Å": {"V–F": 1.717}, "bond_order": 0.88, "relaxed_force_constant_N_per_m": 491, "ligand's_intrinsic_charge_e": -0.45, "ligand's_Bader_charge_e": -0.59, "electronic_energy_to_part_the_unrelaxed_fragments_kJ_per_mol": 490, "their_relaxation_afterwards_kJ_per_mol": {"the rest": -43, "the ligand": 0}}, "ceilings_on_the_rate": {"method": "A rough ceiling, as no path was searched: the equilibrium constant, times the rate at which the two products would rejoin if every collision of hard spheres 5 Å across did so, and at most kT/h. A barrier to rejoining, a change of spin or the need to line up makes the real rate lower, perhaps by powers of ten. It's the forward rate alone, in the high-pressure limit, so a small molecule at a reactor's pressure can be far slower, and a surface far faster. The rates aren't checked against measurements, and an error of 10 kJ/mol changes one 8-fold at 300 °C. The methods share their entropies, whose error can be tenfold too, and isn't in the spread.", "200 °C": {"log10_of_the_rate_per_s": {"ωB97M-V": -31.1, "PBE0-D3(BJ)": -31.3, "r²SCAN-D4": -36.7, "ωB97M(2)": -32.9, "CCSD(T)": -31.7}, "spread_across_methods_in_powers_of_ten": 5.6, "in_ωB97M-V": {"set_by": "the products' parting", "ΔH_kJ_per_mol": 440, "log10_of_the_prefactor_of_exp(−ΔH/RT)_per_s": 17.4}}, "300 °C": {"log10_of_the_rate_per_s": {"ωB97M-V": -22.7, "PBE0-D3(BJ)": -22.8, "r²SCAN-D4": -27.3, "ωB97M(2)": -24.1, "CCSD(T)": -23.1}, "spread_across_methods_in_powers_of_ten": 4.6, "in_ωB97M-V": {"set_by": "the products' parting", "ΔH_kJ_per_mol": 440, "log10_of_the_prefactor_of_exp(−ΔH/RT)_per_s": 17.4}}, "400 °C": {"log10_of_the_rate_per_s": {"ωB97M-V": -16.7, "PBE0-D3(BJ)": -16.9, "r²SCAN-D4": -20.7, "ωB97M(2)": -18.0, "CCSD(T)": -17.1}, "spread_across_methods_in_powers_of_ten": 4.0, "in_ωB97M-V": {"set_by": "the products' parting", "ΔH_kJ_per_mol": 440, "log10_of_the_prefactor_of_exp(−ΔH/RT)_per_s": 17.4}}}, "species": [{"species": "VF4", "name": "vanadium tetrafluoride", "formula": "F4V", "spin": "doublet", "⟨S²⟩_in_ωB97M-V": 0.753, "starts_relaxed": {"by the learned potential": 16, "by DFT, until clearly higher": 5}, "in_PBE0-D3(BJ)": {"bonds_to_the_centre": [{"ligand": "F", "count": 4, "distances_Å": {"V–F": 1.717}, "bond_order": 0.88, "relaxed_force_constant_N_per_m": 491, "ligand's_intrinsic_charge_e": -0.45}], "angles_degrees": {"F–V–F": [106, 117]}, "centre's_charge_e": {"intrinsic": 1.8, "Bader": 2.37}, "centre's_intrinsic_spin_population": 0.94, "dipole_moment_D": 0.0, "highest_filled_level_eV": -8.68, "orbital_gap_eV": 4.17, "zero_point_energy_kJ_per_mol": 23.6, "entropy_at_298_K_J_per_mol_K": 330, "strongest_harmonic_infrared_bands_[cm⁻¹,km/mol]": [[174, 41], [217, 33], [746, 222], [822, 489]], "atoms_Å": "V 0.000 0.000 0.000; F 0.573 -1.396 -0.818; F 0.864 1.461 -0.256; F 0.146 -0.344 1.676; F -1.583 0.279 -0.602"}}, {"species": "VF3", "name": "vanadium trifluoride", "formula": "F3V", "spin": "triplet", "⟨S²⟩_in_ωB97M-V": 2.006, "spins_tried": ["singlet", "triplet"], "electronic_energies_of_other_low_spins_over_this_one_kJ_per_mol": {"broken-symmetry singlet (a mixture of spins, with ⟨S²⟩ = 0.86 in ωB97M-V)": {"ωB97M-V": 32.1, "PBE0-D3(BJ)": 33.6, "r²SCAN-D4": 27.8, "ωB97M(2)": 33.8}}, "starts_relaxed": {"by the learned potential": 34, "by DFT, until clearly higher": 10}, "in_PBE0-D3(BJ)": {"bonds_to_the_centre": [{"ligand": "F", "count": 2, "distances_Å": {"V–F": 1.749}, "bond_order": 0.79, "relaxed_force_constant_N_per_m": 367, "ligand's_intrinsic_charge_e": -0.53}, {"ligand": "F", "count": 1, "distances_Å": {"V–F": 1.733}, "bond_order": 0.83, "relaxed_force_constant_N_per_m": 447, "ligand's_intrinsic_charge_e": -0.51}], "angles_degrees": {"F–V–F": [111, 124]}, "centre's_charge_e": {"intrinsic": 1.57, "Bader": 1.98}, "centre's_intrinsic_spin_population": 2.0, "dipole_moment_D": 0.73, "highest_filled_level_eV": -8.04, "orbital_gap_eV": 4.59, "zero_point_energy_kJ_per_mol": 15.5, "entropy_at_298_K_J_per_mol_K": 311, "strongest_harmonic_infrared_bands_[cm⁻¹,km/mol]": [[105, 41], [145, 44], [191, 8], [677, 303], [795, 269]], "atoms_Å": "V 0.000 0.000 0.000; F 0.227 1.020 -1.403; F 1.214 -0.298 1.201; F -1.611 -0.681 0.030"}}, {"species": "F", "name": "fluorine atom", "formula": "F", "smiles": "[F]", "spin": "doublet", "⟨S²⟩_in_ωB97M-V": 0.752}], "notes_on_the_results": {"doubts": ["The DFT code warned of VF3 in CCSD(T) (reference not lowest), so that method's value is less sure."]}, "run_times": ["search over shapes, conformers and spins, with the learned potential OrbMol-v2, 2 runs (4 to 5 atoms): 20 to 30 s each on 4 vCPUs (AMD EPYC).", "PBE0-D3(BJ) relaxations and vibrations, in the DFT code, 3 runs (1 to 5 atoms): 4 to 1,084 s each on 4 vCPUs (AMD EPYC).", "single points in four functionals, with PBE0's charges and bond orders, in the DFT code, 4 runs (1 to 5 atoms): 3 to 191 s each on 4 vCPUs (AMD EPYC).", "CCSD(T) in a triple-zeta basis, and MP2 in a quadruple-zeta one, in the DFT code, 3 runs (4 to 5 atoms): 134 to 217 s each on 8 vCPUs (AMD EPYC, Intel Xeon).", "CCSD(T) in a triple-zeta basis, and MP2 in a quadruple-zeta one, in the DFT code (1 atoms): 4 s on 4 vCPUs (AMD EPYC).", "PBE0-D3(BJ) single points of the two unrelaxed fragments, in the DFT code (4 atoms): 8 s on 4 vCPUs (AMD EPYC)."]}